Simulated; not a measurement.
{"formula": "CaMg(CO3)2", "space_group": "R-3", "property": "point defect", "of": {"defect": "interstitial H"}, "method": {"name": "HSE06 supercell at one k-point, with the atoms held where r²SCAN left them after a search in PBEsol, and corrected for its size", "program": "VASP 6.6.1, with our DFT code for the band gap and the permittivities, and pydefect 0.10.1 for the correction", "known_error": "Hydrogen's levels were 0.09 eV from measured ones on average in eight semiconductors, though in wide gaps it came out deep where a shallow state is also seen."}, "notes": ["Charges from +1 to −3 were calculated, in a supercell of 80 atoms whose images lie 9.6 Å apart. There, at one mean-value k-point, away from Γ, VASP relaxed 16 defect structures with PBEsol, and then, with r²SCAN, the best at each charge that the defect held. A relaxation stops, often at its first step in the second functional, once it is predicted to gain under 4 meV more in the first or 8 meV in the second, and that gain is counted. One that runs out of steps may have up to 50 meV left. The size correction (after Kumagai and Oba) uses a static permittivity of 6.4 to 8.0 by axis.", "The study in r²SCAN has these doubts. A charge more negative than −1 would be unusual for this defect, and isn't counted. Its last electrons may be trapped on the host's atoms beside it. Whether a charge more negative than −1 is stable isn't known, since that turns on an energy that this method can't give. The hybrid ran only on its structures, so a level beside a charge of −2 isn't settled here either.", "Only its likeliest places were calculated, so a lower one may have been missed. Only the nearest neighbours are listed, so longer bonds may be left out.", "The remaining notes are on the crystal's structure and ground state.", "The gap in r²SCAN is typically 20 to 30% too narrow, by our tests."], "caution": "Some of these results are doubtful; see the notes after them.", "structure": {"cell": {"a": 4.81, "c": 15.937}, "sites": [["Ca", "3a", 0, 0, 0], ["Mg", "3b", 0, 0, 0.5], ["C", "6c", 0, 0, 0.2427], ["O", "18f", 0.0342, 0.2826, 0.2437]], "relaxed_in": "r²SCAN", "starting_structure": "a measured one from the Crystallography Open Database"}, "values": {"host_band_gap_eV": 7.21, "stable_charges": null, "transition_levels": [{"charges": "+1/-1", "above_valence_band_eV": null, "below_conduction_band_eV": null}]}, "ground_state": {"method": "r²SCAN", "program": "our DFT code", "energy_above_hull_meV_per_atom": 0, "magnetic_order": "none"}, "notes_on_the_results": {"notes": ["VASP then ran HSE06 on four of the defect's structures and on the perfect cell, with the atoms held. Those are the states that were stable in r²SCAN or might become so, and the hybrid hasn't tested any other charge. The valence-band top is the perfect cell's highest level, moved by r²SCAN's step from its k-point to the true top, and the gap of 7.2 eV is HSE06's by our DFT code.", "As the Fermi level rises through the gap, the defect's charge seems to go from +1 to −1, then −2, then −3. (+1/−1) isn't settled: at a charge of 0, its electron might trap itself in so polar a crystal, and no distortion that would trap it was calculated. Whatever that state's energy, the charges +1 and −1 cross 3.69 eV above the valence-band top and 3.52 eV below the conduction-band bottom, so the donor level is at least that deep. The charge of −1 may not be stable at all, since the state at a charge of 0 may lie lower. (−1/−2) isn't settled, and came out 6.93 eV above the valence-band top and 0.28 eV below the conduction-band bottom. (−2/−3) isn't settled, and came out 7.00 eV above the valence-band top and 0.21 eV below the conduction-band bottom.", "Counting from the valence-band top, the study from r²SCAN's energies, in the same gap, has (+1/−1) unsettled at 3.57 eV; (−1/−2) at 6.74 eV; (−2/−3) at 6.86 eV. Not all of that study's levels are settled.", "At a charge of +1, it has 1 O at 1.10 Å. At a charge of −1, it has 1 C at 1.09 Å. At a charge of −2, with one unpaired electron and 55% of the atoms' spin on one C, it has 1 C at 1.09 Å. At a charge of −3, it has 1 C at 1.09 Å.", "That near the conduction-band bottom, and at so high a charge, (−1/−2) and (−2/−3) may not lie in the gap at all, given the error of the correction for the cell's size.", "HSE06 often makes so wide a gap too narrow, by a few tenths of an eV or, in the widest, by over 2 eV, so levels may lie further from one edge or both than is given, and one just inside the true gap may be missed."]}, "run_times": {"this_property": ["Our DFT code, r²SCAN single point (10 atoms, 98 k-points): 5 s on 4 vCPUs (AMD EPYC).", "Our DFT code, HSE06 single point with band energies (10 atoms, 4×4×4 k-mesh, bands at 3 k-points): 19 s on 16 vCPUs (AMD EPYC).", "Our DFT code, r²SCAN single point with band energies (10 atoms, 196 k-points, bands at 4 k-points): 6 s on 4 vCPUs (AMD EPYC).", "Our DFT code, r²SCAN DFPT Γ-point phonons, permittivity and Born charges with their ground state (10 atoms, 98 k-points, further k-points of its own for the field's response): 12 s on 16 vCPUs (AMD EPYC).", "pydefect, finite-size charge corrections, 29 runs: 2 to 4 s each on 4 vCPUs, summing to 69 s.", "Its runs, timed or not, include those on the perfect crystal, and the semilocal search for the defect's structures."]}}